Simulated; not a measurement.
{"stack_from_the_bottom_up": "Ru(0001) | 2 atomic planes of Ti(0001) | Ru(0001)", "subject": "The electrical resistance and the adhesion of a thin crystalline layer between two conductors, as at the floor of a via in a chip's wiring.", "series": ["Conductors on both sides of 2 atomic planes of Ti(0001) (what changes is the conductor, and with it the match of the lattices)", "Films of Ti(0001) between two crystals of Ru(0001) (what changes is the film's thickness)"], "method": {"structure": "Plane-wave PAW r²SCAN in our DFT code, at 0 K, with a smooth cutoff centred on 450 eV and no spin–orbit coupling. The slab has 186 atoms and 100 Å², with vacuum beyond it and a dipole correction. Its crystals share one plane lattice, at which each bulk was relaxed along the normal. Each lead's outer planes keep that bulk's spacing, and the upper ones move as one block. The rest was relaxed with 8 k-points in the plane and 0.2 eV of Gaussian smearing, without spin.", "search": "The learned potentials PET-MAD-XS and PET-MAD proposed forms, in 360 relaxations and short anneals. Those varied each crystal's translation and twin, and the number of each lead's atoms at its face (by whole formula units), which come from or go to its bulk. 2 of 2 independent searches ended within 0.01 J/m² of PET-MAD's lowest. r²SCAN relaxed 5 forms, and the lowest that kept both leads' crystals whole is given, whose start PET-MAD had put 0.02 J/m² over its own. The faces, their terminations and orientation, and the repeat were chosen, and not searched. The interfaces were kept sharp, so mixing and reaction weren't tried.", "resistance": "Landauer transmission at zero bias between two semi-infinite perfect crystals, from plane-wave PAW DFT in our DFT code, in r²SCAN, PBEsol and LAK (the meta-GGA of Lebeda, Aschebrock and Kümmel), all on one structure. The junction's potential comes from a slab of 362 atoms, with about 15 Å or more of each crystal, k-points that span 38 Å or more, a Gaussian smearing of 0.1 eV and no search for lower electronic states. Each crystal's potential comes from a bulk run of its own. The plane waves fade out smoothly around 450 eV in r²SCAN, 360 eV in PBEsol and 570 eV in LAK. The conductance per area, G, is averaged over the electrons' energies at 300 K, with the atoms at rest, and is summed over 52 inequivalent k-points in r²SCAN, on a fixed mesh of 10×10. With G₁ and G₂ the perfect crystals' ballistic conductances, the specific resistance is 1/G − (1/G₁ + 1/G₂)/2, a formula that takes the arriving electrons' directions to be randomised. 1 fΩ m² is 10⁻¹⁵ Ω m².", "adhesion": "The work of adhesion parts two materials. A bare lead is left with a perfect, pure face, for which any atoms come from or go to its bulk, and a film stays on its other side. The stack has the same layers from both ends, so only its upper side was parted. Each half keeps the stack's plane lattice, and was shaken and relaxed by r²SCAN, with no search for reconstructions. The energies are single points with 16 k-points and 0.15 eV of smearing, extrapolated to none, each with a search for lower electronic states, which tries other magnetic orders in r²SCAN only. PBEsol and RPBE use r²SCAN's structures, scaled evenly to their own mean volume of the two leads."}, "checks_and_errors": {"resistance": "This method missed its lab check. On sharp joins of 27 pairs of elemental metals, the main method differed from the resistances measured in cold, mostly sputtered multilayers by a factor of 1.8 on average, with 16 too high, and several off by over threefold. A magnet counted by a quarter of the sum of its two spins' resistances. Without the 4 pairs that mix most in those samples the mean factor was 1.6. Where two pairs' measurements differ by over 75%, it ordered them rightly 83% of the time. Through a layer of h-BN it was many orders of magnitude under the one measurement, whose transferred sheet may not have been in clean contact. We found no usable measurement for a conducting liner, a residue or a compound's join. As a second code, SIESTA with TBtrans repeated 88 of our smaller junctions in PBEsol, on the same structures and by the same formula. Of those, 53 had a liner or residue, and 81 were drawn at random. It gave no result on 2 more. It hadn't finished 2 more. Our DFT code's whole resistance differed from SIESTA's by a median 1.9%, and by at most 17%.", "adhesion": "Works of adhesion missed our lab check, on 12 similar pairs, nearly all with Cu. Clean cells at 0 K differed from the measurements, most of which were made hot, by 99% of their size on average (10 too high).", "our_tests_of_these_stacks": "In 12 stacks, longer leads with refined k-points moved the resistance by under 4%, but by 9% through graphene. In eight, denser k-points moved the work by under 1%. Relaxing 4 Å more of each lead moved the work by up to 3%, and the resistance by up to 4% in six joins and by 5, 9 and 21% through three crystalline films. In 11 such stacks drawn at random, a search of twice the effort from another seed found a form over 0.01 J/m² lower once, by 0.08 J/m². The match matters more: Mo(001) | TiN(001) | Mo(001) had about three times the resistance and twice the adhesion with Mo[100] along TiN[110], atom for atom, as with their cube axes aligned, at 8:9 cells.", "limits": "The film has no vacancies or grain boundaries, and its atoms are at rest, so it lacks a real film's own resistivity, and its resistance needn't rise with its thickness. A real liner is often amorphous, off its formula or oxidised. A small repeat has no widely spaced misfit dislocations, and fixes the crystals' orientation and strain."}, "layers_in_r²SCAN": {"lower Ru": {"crystal": "hcp", "surface_cells": 16, "principal_strains_in_the_plane_percent": [-0.7, -0.7], "strain_along_the_normal_percent": 0.4}, "Ti": {"crystal": "hcp", "surface_cells": 13, "principal_strains_in_the_plane_percent": [1.5, 1.5], "height_from_its_lowest_atom_to_its_highest_A": 2.42, "mean_and_largest_distance_of_an_atom_from_its_crystal's_site_A": [1.04, 1.51], "least_angle_between_its_closest_rows_and_those_of_the_crystal_below_deg": 14}, "upper Ru": {"crystal": "hcp", "surface_cells": 16, "principal_strains_in_the_plane_percent": [-0.7, -0.7], "strain_along_the_normal_percent": 0.4, "least_angle_between_its_closest_rows_and_those_of_the_crystal_below_deg": 14}, "atoms_added_to_the_lower_and_the_upper_lead's_perfect_face": [0, 0]}, "resistance": {"by_method": {"r²SCAN": {"specific_resistance_fOhm_m2": 1.07, "conductance_per_fOhm_m2": 0.6022, "perfect_crystal's_ballistic_conductance_per_fOhm_m2": 1.68, "percent_of_channels_reflected": 64.2, "change_in_the_resistance_on_every_other_k_point_percent": 4.6}, "PBEsol": {"specific_resistance_fOhm_m2": 1.01, "conductance_per_fOhm_m2": 0.6234, "perfect_crystal's_ballistic_conductance_per_fOhm_m2": 1.68, "percent_of_channels_reflected": 62.8, "change_in_the_resistance_on_every_other_k_point_percent": 4.2}, "LAK": {"specific_resistance_fOhm_m2": 1.12, "conductance_per_fOhm_m2": 0.5837, "perfect_crystal's_ballistic_conductance_per_fOhm_m2": 1.69, "percent_of_channels_reflected": 65.4, "change_in_the_resistance_on_every_other_k_point_percent": 4.4}}, "range_across_methods_as_percent_of_their_mean": 10.6, "what_it_adds_to_a_via_of_10_by_10_nm_in_r²SCAN_ohm": 10.7}, "adhesion": {"Ti | upper Ru": {"work_of_adhesion_J_m2": {"r²SCAN": 4.99, "PBEsol": 5.24, "RPBE": 4.3}, "work_functions_of_the_parted_faces_in_r²SCAN_eV": {"lower half": 4.11, "upper half": 4.99}}}, "other_low_forms": [{"r²SCAN_energy_over_the_given_form_J_m2": 0.006, "r²SCAN_specific_resistance_fOhm_m2": 1.09}], "with_copper_for_comparison": {"Cu(111) | 2 atomic planes of Ti(0001) | Cu(111)": {"specific_resistance_fOhm_m2": {"r²SCAN": 3.03, "PBEsol": 2.28, "LAK": 3.81}, "work_of_adhesion_J_m2": {"r²SCAN": 3.3, "PBEsol": 3.6, "RPBE": 2.69}}}, "bonds_and_charges_in_r²SCAN": {"lower Ru | Ti": {"spacing_of_the_two_first_layers_A": 2.15, "their_ranges_of_heights_A": [0.28, 0.08], "pairs_of_the_two_materials": {"Ru-Ti": {"shortest_A": 2.31, "within_3.48_A": {"per_nm2": 54.1, "mean_A": 2.9}}}, "atoms_at_the_interface": {"lower Ru": {"Ru": {"atoms": 16}}, "Ti": {"Ti": {"atoms": 13}}}}, "Ti | upper Ru": {"spacing_of_the_two_first_layers_A": 2.15, "their_ranges_of_heights_A": [0.08, 0.29], "pairs_of_the_two_materials": {"Ti-Ru": {"shortest_A": 2.31, "within_3.48_A": {"per_nm2": 54.1, "mean_A": 2.9}}}, "atoms_at_the_interface": {"Ti": {"Ti": {"atoms": 13}}, "upper Ru": {"Ru": {"atoms": 16}}}}, "the leads' deeper relaxed planes": {"lower Ru": {"Ru": {"atoms": 32}}, "upper Ru": {"Ru": {"atoms": 32}}}}, "notes": ["The Ti is partly rebuilt, with its atoms 1.0 Å from its crystal's sites on average, and up to 1.5 Å.", "r²SCAN found moments of up to 1.4 μB in the lower half, counting the slab's far faces.", "PBEsol found moments of up to 0.8 μB in the lower half, counting the slab's far faces.", "RPBE found moments of up to 1.1 μB in the lower half, counting the slab's far faces."], "structure": {"about": "The relaxed slab. Its first 32 atoms and its next 32 are perfect crystal, which the lower and the upper lead continue.", "cell_A": [[10.7396, 0.0, 0.0], [-5.3698, 9.3007, 0.0], [0.0, 0.0, 37.0]], "atoms_A": [["Ru", 0.0, 0.0, 8.639], ["Ru", -1.342, 2.325, 8.639], ["Ru", -2.685, 4.65, 8.639], ["Ru", -4.027, 6.976, 8.639], ["Ru", 2.685, 0.0, 8.639], ["Ru", 1.342, 2.325, 8.639], ["Ru", 0.0, 4.65, 8.639], ["Ru", -1.342, 6.976, 8.639], ["Ru", 5.37, 0.0, 8.639], ["Ru", 4.027, 2.325, 8.639], ["Ru", 2.685, 4.65, 8.639], ["Ru", 1.342, 6.976, 8.639], ["Ru", 8.055, 0.0, 8.639], ["Ru", 6.712, 2.325, 8.639], ["Ru", 5.37, 4.65, 8.639], ["Ru", 4.027, 6.976, 8.639], ["Ru", -4.027, 8.526, 6.5], ["Ru", 0.0, 1.55, 6.5], ["Ru", -1.342, 3.875, 6.5], ["Ru", -2.685, 6.2, 6.5], ["Ru", -1.342, 8.526, 6.5], ["Ru", 2.685, 1.55, 6.5], ["Ru", 1.342, 3.875, 6.5], ["Ru", 0.0, 6.2, 6.5], ["Ru", 1.342, 8.526, 6.5], ["Ru", 5.37, 1.55, 6.5], ["Ru", 4.027, 3.875, 6.5], ["Ru", 2.685, 6.2, 6.5], ["Ru", 4.027, 8.526, 6.5], ["Ru", 8.055, 1.55, 6.5], ["Ru", 6.712, 3.875, 6.5], ["Ru", 5.37, 6.2, 6.5], ["Ru", 8.948, 2.802, 28.135], ["Ru", 7.605, 5.128, 28.135], ["Ru", 6.263, 7.453, 28.135], ["Ru", 10.29, 0.477, 28.135], ["Ru", 0.893, 2.802, 28.135], ["Ru", -0.449, 5.128, 28.135], ["Ru", -1.792, 7.453, 28.135], ["Ru", 2.236, 0.477, 28.135], ["Ru", 3.578, 2.802, 28.135], ["Ru", 2.236, 5.128, 28.135], ["Ru", 0.893, 7.453, 28.135], ["Ru", 4.92, 0.477, 28.135], ["Ru", 6.263, 2.802, 28.135], ["Ru", 4.92, 5.128, 28.135], ["Ru", 3.578, 7.453, 28.135], ["Ru", 7.605, 0.477, 28.135], ["Ru", 7.605, 3.578, 30.274], ["Ru", 6.263, 5.903, 30.274], ["Ru", 4.92, 8.228, 30.274], ["Ru", 8.948, 1.252, 30.274], ["Ru", -0.449, 3.578, 30.274], ["Ru", -1.792, 5.903, 30.274], ["Ru", -3.134, 8.228, 30.274], ["Ru", 0.893, 1.252, 30.274], ["Ru", 2.236, 3.578, 30.274], ["Ru", 0.893, 5.903, 30.274], ["Ru", -0.449, 8.228, 30.274], ["Ru", 3.578, 1.252, 30.274], ["Ru", 4.92, 3.578, 30.274], ["Ru", 3.578, 5.903, 30.274], ["Ru", 2.236, 8.228, 30.274], ["Ru", 6.263, 1.252, 30.274], ["Ru", -3.934, 8.538, 15.072], ["Ru", 0.013, 1.519, 15.114], ["Ru", -1.443, 3.838, 15.072], ["Ru", -2.695, 6.203, 14.867], ["Ru", -1.271, 8.455, 15.065], ["Ru", 2.745, 1.547, 15.069], ["Ru", 1.32, 3.833, 15.073], ["Ru", -0.057, 6.12, 15.073], ["Ru", 1.369, 8.507, 15.071], ["Ru", 5.404, 1.559, 15.126], ["Ru", 4.005, 3.926, 15.073], ["Ru", 2.652, 6.21, 15.151], ["Ru", 4.021, 8.566, 15.073], ["Ru", 8.027, 1.531, 15.047], ["Ru", 6.666, 3.951, 15.076], ["Ru", 5.382, 6.308, 15.095], ["Ru", 0.017, -0.005, 12.905], ["Ru", -1.334, 2.315, 12.907], ["Ru", 8.045, 4.632, 12.852], ["Ru", -4.042, 6.993, 12.853], ["Ru", 2.71, 0.007, 12.892], ["Ru", 1.351, 2.313, 12.921], ["Ru", -0.004, 4.625, 12.892], ["Ru", -1.321, 6.976, 12.855], ["Ru", 5.378, 0.008, 12.906], ["Ru", 4.04, 2.339, 12.924], ["Ru", 2.671, 4.655, 12.928], ["Ru", 1.333, 6.958, 12.907], ["Ru", 8.054, -0.004, 12.904], ["Ru", 6.704, 2.344, 12.903], ["Ru", 5.352, 4.67, 12.895], ["Ru", 4.013, 6.976, 12.914], ["Ru", -4.022, 8.539, 10.771], ["Ru", 0.003, 1.548, 10.783], ["Ru", -1.341, 3.863, 10.77], ["Ru", -2.686, 6.201, 10.754], ["Ru", -1.333, 8.533, 10.767], ["Ru", 2.693, 1.556, 10.782], ["Ru", 1.345, 3.867, 10.78], ["Ru", 0.008, 6.188, 10.772], ["Ru", 1.343, 8.522, 10.781], ["Ru", 5.371, 1.553, 10.783], ["Ru", 4.02, 3.879, 10.781], ["Ru", 2.682, 6.2, 10.786], ["Ru", 4.028, 8.527, 10.781], ["Ru", 8.052, 1.549, 10.781], ["Ru", 6.697, 3.875, 10.771], ["Ru", 5.357, 6.205, 10.771], ["Ti", 4.384, 2.573, 17.182], ["Ti", 2.341, 4.739, 17.225], ["Ti", -0.464, 4.079, 17.199], ["Ti", 7.302, 3.191, 17.223], ["Ti", 5.209, 5.324, 17.243], ["Ti", 0.347, 6.966, 17.228], ["Ti", -2.606, 6.165, 17.176], ["Ti", -4.812, 8.355, 17.235], ["Ti", 3.205, 7.602, 17.251], ["Ti", -1.915, 9.121, 17.255], ["Ti", 1.465, 1.9, 17.212], ["Ti", 9.333, 1.25, 17.205], ["Ti", 6.434, 0.42, 17.242], ["Ti", 4.826, 0.922, 19.564], ["Ti", 2.843, 3.003, 19.517], ["Ti", -0.13, 2.402, 19.535], ["Ti", 7.696, 1.579, 19.564], ["Ti", -2.282, 4.512, 19.522], ["Ti", 3.55, 5.971, 19.596], ["Ti", 0.582, 5.152, 19.541], ["Ti", 6.459, 6.793, 19.529], ["Ti", 5.73, 3.767, 19.54], ["Ti", -1.416, 7.376, 19.547], ["Ti", 1.912, 0.246, 19.592], ["Ti", 4.36, 8.939, 19.552], ["Ti", 1.384, 8.042, 19.574], ["Ru", 7.614, 3.542, 21.705], ["Ru", 6.249, 5.799, 21.673], ["Ru", 4.966, 8.147, 21.695], ["Ru", 8.976, 1.272, 21.723], ["Ru", -0.479, 3.6, 21.702], ["Ru", -1.758, 5.896, 21.62], ["Ru", -3.111, 8.18, 21.702], ["Ru", 0.861, 1.24, 21.649], ["Ru", 2.16, 3.646, 21.705], ["Ru", 0.946, 5.984, 21.707], ["Ru", -0.423, 8.275, 21.697], ["Ru", 3.521, 1.257, 21.705], ["Ru", 4.829, 3.566, 21.696], ["Ru", 3.583, 5.896, 21.905], ["Ru", 2.338, 8.264, 21.707], ["Ru", 6.256, 1.285, 21.661], ["Ru", 8.949, 2.806, 23.87], ["Ru", 7.619, 5.129, 23.858], ["Ru", 6.281, 7.434, 23.878], ["Ru", 10.299, 0.458, 23.87], ["Ru", 0.884, 2.794, 23.867], ["Ru", -0.441, 5.146, 23.867], ["Ru", -1.777, 7.45, 23.848], ["Ru", 2.223, 0.464, 23.848], ["Ru", 3.553, 2.797, 23.881], ["Ru", 2.213, 5.126, 23.92], ["Ru", 0.897, 7.478, 23.883], ["Ru", 4.913, 0.491, 23.853], ["Ru", 6.246, 2.809, 23.868], ["Ru", 4.935, 5.111, 23.919], ["Ru", 3.588, 7.47, 23.921], ["Ru", 7.598, 0.488, 23.868], ["Ru", 7.605, 3.577, 25.993], ["Ru", 6.276, 5.898, 26.002], ["Ru", 4.936, 8.228, 26.003], ["Ru", 8.951, 1.253, 25.994], ["Ru", -0.45, 3.582, 25.993], ["Ru", -1.789, 5.904, 25.988], ["Ru", -3.127, 8.225, 25.994], ["Ru", 0.892, 1.249, 25.991], ["Ru", 2.226, 3.57, 26.006], ["Ru", 0.885, 5.915, 26.003], ["Ru", -0.451, 8.238, 25.994], ["Ru", 3.571, 1.247, 25.992], ["Ru", 4.915, 3.565, 26.002], ["Ru", 3.579, 5.902, 26.02], ["Ru", 2.234, 8.24, 26.005], ["Ru", 6.26, 1.255, 25.991]]}, "run_times": ["r²SCAN relaxation of a bulk crystal, in our DFT code, 2 runs (2 atoms): 5 to 7 s each on 8 vCPUs (AMD EPYC).", "r²SCAN relaxation of the bulk crystals on their common plane lattice, in our DFT code (2 atoms): 16 s on 16 vCPUs (AMD EPYC).", "search for the stack's forms with the learned potentials PET-MAD-XS and PET-MAD, 2 runs (186 atoms): 842 to 947 s each on 16 vCPUs (AMD EPYC).", "r²SCAN relaxation of the stack, in our DFT code, 5 runs (184 to 186 atoms): 671 to 1,583 s each on 32 vCPUs (AMD EPYC, AMD EPYC 9755, Intel Xeon).", "r²SCAN single point of a strained bulk crystal, in our DFT code (2 atoms): 20 s on 16 vCPUs (AMD EPYC).", "r²SCAN single point, in our DFT code, 4 runs (106 to 186 atoms): 109 to 252 s each on one H100.", "r²SCAN relaxation of one of the parted halves, in our DFT code, 2 runs (80 to 106 atoms): 180 to 1,070 s each on 16 vCPUs (Intel Xeon, Intel Xeon 6975P-C).", "r²SCAN single point, in our DFT code, in which at least one calculation stopped for want of memory: 569 s on 16 vCPUs (AMD EPYC).", "r²SCAN relaxation of one of the parted halves, in our DFT code (106 atoms): 43 s on one H100.", "PBEsol relaxation of a bulk crystal, in our DFT code (2 atoms): 10 s on 8 vCPUs (AMD EPYC).", "PBEsol single point, in our DFT code (106 atoms): 35 s on one H100.", "RPBE relaxation of a bulk crystal, in our DFT code (2 atoms): 7 s on 8 vCPUs (AMD EPYC).", "RPBE single point, in our DFT code (106 atoms): 37 s on one H100.", "r²SCAN single point, in our DFT code (80 atoms): 1,700 s on 16 vCPUs (Intel Xeon).", "PBEsol single point, in our DFT code (80 atoms): 801 s on 16 vCPUs (Intel Xeon).", "RPBE single point, in our DFT code (80 atoms): 483 s on 16 vCPUs (AMD EPYC).", "PBEsol single point, in our DFT code (186 atoms): 1,836 s on 32 vCPUs (Intel Xeon).", "RPBE single point, in our DFT code (186 atoms): 1,557 s on 32 vCPUs (AMD EPYC).", "r²SCAN transmission in our DFT code, 2 runs (362 atoms): 253 to 257 s each on one H100.", "PBEsol transmission in our DFT code (362 atoms): 234 s on one H100.", "LAK transmission in our DFT code (362 atoms): 353 s on one H100."]}